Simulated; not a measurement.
{"formula": "Sr2Zr7O16", "space_group": "R-3", "property": "point defect", "of": {"defect": "interstitial H"}, "method": {"name": "r²SCAN supercell at one k-point, searched from several starting structures in PBEsol, corrected for its size, and set against HSE06's band edges", "program": "VASP 6.6.1, with our DFT code for the band edges and the permittivity, and pydefect 0.10.1 for the correction", "known_error": "Hydrogen's levels were 0.07 eV from measured ones on average in eight semiconductors, though in wide gaps it came out deep where a shallow state is also seen; formation energies were 0.5 eV off for Schottky and Frenkel pairs, nearly all in halides, and a like calculation of neutral oxygen vacancies was 0.8 eV off."}, "notes": ["Charges from +1 to −1 were calculated, in a supercell of 75 atoms whose images lie 9.7 Å apart. There, at one mean-value k-point, away from Γ, VASP relaxed eleven defect structures with PBEsol, and then, with r²SCAN, the best at each charge that the defect held. A relaxation stops, often at its first step in the second functional, once it is predicted to gain under 4 meV more in the first or 8 meV in the second, and that gain is counted. One that runs out of steps may have up to 50 meV left. The size correction (after Kumagai and Oba) uses a static permittivity of 20 to 22 by axis.", "Only its likeliest places were calculated, so a lower one may have been missed. Only the nearest neighbours are listed, so longer bonds may be left out. HSE06 often makes so wide a gap too narrow, by a few tenths of an eV or, in the widest, by over 2 eV, so levels may lie further from one edge or both than is given, and one just inside the true gap may be missed. The edges' error also passes into the formation energies of charged states, and of those with a shallow or localised carrier.", "The remaining notes are on the crystal's structure and ground state.", "The gap in r²SCAN is typically 20 to 30% too narrow, by our tests."], "caution": "Some of these results are doubtful; see the notes after them.", "structure": {"cell": {"a": 6.417, "c": 26.833}, "sites": [["Sr", "6c", 0, 0, 0.3335], ["Zr", "3a", 0, 0, 0], ["Zr", "18f", 0.0015, 0.3715, 0.885], ["O", "6c", 0, 0, 0.2367], ["O", "6c", 0, 0, 0.4283], ["O", "18f", 0.0057, 0.2802, 0.9577], ["O", "18f", 0.0135, 0.2898, 0.1367]], "relaxed_in": "r²SCAN", "starting_structure": "a calculated one from the Materials Project"}, "values": {"host_band_gap_eV": 5.67, "stable_charges": [1, -1], "further_charges_may_be_stable": true, "transition_levels": [{"charges": "+1/-1", "above_valence_band_eV": 3.61, "below_conduction_band_eV": 2.06}], "formation_energy_with_fermi_level_at_valence_band_top_eV": {"+1": -1.92, "-1": 5.3}, "formation_energy_with_fermi_level_in_mid_gap_eV": 0.91, "growth_for_these_energies": {"favours_the_defect": "most", "chemical_potentials_from_elements_at_0_K_eV": {"H": -0.71}, "in_equilibrium_with": ["H₂ gas at 1000 K and 1 bar"]}}, "ground_state": {"method": "r²SCAN", "program": "our DFT code", "energy_above_hull_meV_per_atom": 0, "magnetic_order": "none"}, "notes_on_the_results": {"notes": ["Aligned by the mean electrostatic potential, HSE06's valence-band top lies 0.72 eV below r²SCAN's, and its conduction-band bottom 0.38 eV above r²SCAN's, whose gap is 4.57 eV with the supercell's settings. Unless it is said below, a deep level stays put while those edges move, so its depth changes by that edge's shift.", "The level (+1/−1) is where those two charges cross, but the charge 0 may be stable between them, since the search for a trapped electron found only one that has at most a quarter of its orbital on any one atom, and whose depth this method can't give. Such a carrier can still be a small polaron that one atom shares with its neighbours. By r²SCAN or r²SCAN+rVV10, with the self-interaction taken out, most that we examined had over two thirds of their orbital on seven atoms. The charge of −1 may not be stable at all, since the state at a charge of 0 may lie lower.", "At a charge of +1, it has 1 O at 0.99 Å. At a charge of −1, it has 8 O at 2.20 to 2.50 Å and 6 Zr at 2.31 to 2.47 Å.", "These further numbers aren't settled. A state at a charge of 0 isn't counted, since a carrier might trap itself more deeply. If it is counted, then by r²SCAN's own states, at +1, 0 and −1, the metastable (+1/0) lies 1.04 eV below the conduction-band bottom. At a charge of 0 the search for a trapped electron found one that is bound by 1.10 eV, but only 21% of it lies on its leading atom. The distortion that traps the electron costs 1.04 eV, so that its light would peak at 3.53 eV.", "H₂ is taken as no richer than at 1000 K and 1 bar, and all else is at 0 K. Steam and hydrogen's other gaseous compounds are counted only as solids at 0 K, so in a crystal that hydrogen reduces easily the true formation energy is higher. With the Fermi level less than 1.92 eV above the valence-band top, or less than 0.37 eV below the conduction-band bottom, its energy is below zero, so it would form until it had pushed the Fermi level back."]}, "run_times": {"this_property": ["Our DFT code, r²SCAN single point (25 atoms, 32 k-points): 5 s on 4 vCPUs (AMD EPYC 9R45).", "Our DFT code, HSE06 single point with band energies (25 atoms, 25 k-points, bands at 3 k-points): 96 s on 16 vCPUs (AMD EPYC).", "Our DFT code, r²SCAN single point with band energies (25 atoms, 81 k-points, bands at 4 k-points): 15 s on 4 vCPUs (Intel Xeon 6975P-C).", "Our DFT code, r²SCAN DFPT Γ-point phonons, permittivity and Born charges with their ground state (25 atoms, 32 k-points, further k-points of its own for the field's response): 51 s on 16 vCPUs (AMD EPYC).", "pydefect, finite-size charge corrections, 16 runs: 2 to 3 s each on 4 vCPUs (AMD EPYC), summing to 40 s.", "Its runs, timed or not, include those on the perfect crystal, and any on an element, but not those behind its hull of competing phases."]}}